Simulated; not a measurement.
{"material": "amorphous SiO₂/largely crystalline HfO₂ with an oxide layer of 75% Dy and 25% Ca", "family": "dipole layers between amorphous silica and largely crystalline hafnia", "design": {"dopant": "Ca", "codopant": "Dy", "share": 75}, "added_cations_1e14_per_cm2": {"Ca": 1.81, "Dy": 5.44}, "method": "Learned potentials made this structure. NEP89 quenched the two films, and PET-MAD relaxed them, and then, with every mass set to 25 u, melted the middle of the stack at 5000 K, held it at 3200 K for 4.5 ps, cooled it to 1400 K in 9 ps and then to 100 K, and relaxed it. r²SCAN in our DFT code at 500 eV (PAW, Γ point, dipole correction) then relaxed it for up to 12 steps, towards 0.12 eV/Å. Atoms tagged 0 stayed where the potentials put them, and those tagged 2 moved as one body. The undoped stacks' and crystalline oxides' values were calculated beforehand in our DFT code, with the same PAW files. A threshold shift is the vacuum step of a blank, which is the same stack with a layer of HfO₂, less this stack's. The learned potential is poor for open 4f shells, so it melted Y in place of Dy, and only the DFT relaxation tells the two apart. There Dy is trivalent, with its 4f electrons held in the core, so their levels are left out of the gap.", "check_against_measurements": "This method missed its check: for six elements, differences between mean shifts were 0.32 V off, where 0.25 was allowed and predicting no change gives 0.44. That supports a large change's direction, and not its size. The other quantities are unchecked. No measured shift was compared for Ca. Measured with Dy alone, in other stacks: about −0.25 V from a 1 nm cap, of which an unknown share reached the interface (Van Elshocht et al., Journal of Vacuum Science and Technology B 27, 209, 2009).", "limits": "There is no silicon channel, gate metal or fixed charge, and the layer was put at the interface by hand. The potentials have no explicit long-range electrostatics. PET-MAD's energies favour large dipoles more than r²SCAN's do, so it probably exaggerates differences between layers. The slab's free faces can set its gap. The melt's height is fixed by an assumed volume for each oxide, which the added thickness mostly repeats.", "note": "This is one small glass. Its step scatters from glass to glass by 0.6 to 1.2 V, depending on the layer, so only the mean of many is a prediction. A state's shares are as our DFT code divides it among the atoms, and another division would give other shares.", "caution": "Some of these results are doubtful; see the notes after them.", "zero_of_the_shifts": "The blank only adds HfO₂ to HfO₂, which should shift nothing, yet its vacuum step lies 0.26 ± 0.05 V from that of the stack with no layer, for an unknown cause. So the zero of these shifts is unsure by about that much, and those from the blank were mostly more negative than the measured ones.", "threshold_shift_of_all_cells_V": {"mean": -0.595, "standard_error": 0.078, "cells": 128, "mean_from_the_stack_with_no_layer": -0.33}, "r2SCAN": {"vacuum_step_hafnia_less_silica_eV": -1.859, "slab_gap_eV": 3.736, "highest_filled_state_shares": {"O": 0.93, "Si": 0.04, "Hf": 0.0, "Dy": 0.0, "Ca": 0.02}, "lowest_empty_state_shares": {"O": 0.47, "Si": 0.0, "Hf": 0.5, "Dy": 0.03, "Ca": 0.0}, "threshold_shift_V": 0.271, "largest_force_left_eV_per_angstrom": 0.853, "dopants": {"Ca": {"effective_coordination_number": 4.39, "oxygen_bond_angstrom": 2.329, "share_of_its_oxygens_on_Si": 0.82, "share_of_its_oxygens_on_Hf": 0.18}, "Dy": {"effective_coordination_number": 5.23, "oxygen_bond_angstrom": 2.279, "share_of_its_oxygens_on_Si": 0.36, "share_of_its_oxygens_on_Hf": 0.68}}, "Si_O_Si_bridges": 43, "oxygens_on_one_Si": 11, "O_O_bonds": 0}, "structure_from_the_learned_potentials": {"cell_angstrom": [10.5, 10.5, 29.0], "elements": "O Si O O Si O O O O O O O Si Si O O Si Si O O Si O O O O O O Si Si O Si Si O Si Si Si O Si O O O Si Si O O O O O Si Si O O Si Si O O O O O O Si O O O O Si O O O O Si O O O O Hf O O Hf O O O O O O O Hf O O O O O O Hf O O O O Hf O O O Hf Hf O O Hf Hf O O O O O O O O Hf O Hf O Hf Hf O Hf O Hf O Hf O Hf Hf O Hf O O Hf O Hf Hf O O Hf O Hf O O Dy O Dy Dy O Dy Ca O O O O Ca Dy O O O Dy", "tags": "1110101000100111000001001001111110110001010111110001001000010100101100101222221122111122212121221122121111222111111212221222212121112121222112111111111111111111111", "positions_angstrom": [[2.498, 5.178, 10.269], [1.936, 8.079, 11.994], [0.298, 1.527, 9.55], [10.174, 3.996, 5.184], [9.328, 0.77, 14.757], [6.128, 1.006, 5.662], [5.917, 5.953, 12.257], [4.032, 7.667, 8.286], [0.287, 7.834, 7.5], [8.171, 8.088, 7.85], [8.934, 2.689, 17.963], [9.475, 1.37, 5.576], [5.433, 10.312, 6.556], [3.607, 4.277, 9.5], [9.823, 8.473, 9.838], [9.312, 0.119, 11.217], [9.619, 8.668, 8.25], [2.504, 10.096, 6.818], [2.319, 4.42, 5.563], [2.261, 8.677, 6.016], [0.765, 8.012, 5.956], [6.872, 6.895, 9.912], [1.303, 0.606, 6.445], [10.314, 9.224, 5.345], [8.505, 8.395, 12.213], [5.412, 8.695, 6.239], [7.575, 3.194, 5.486], [2.169, 4.992, 11.879], [5.214, 0.153, 11.417], [5.079, 4.884, 9.996], [7.526, 9.272, 13.201], [9.389, 1.448, 10.273], [10.237, 4.322, 9.782], [4.936, 7.294, 6.981], [5.609, 6.274, 10.72], [9.888, 4.086, 11.365], [6.409, 2.52, 7.788], [6.594, 1.3, 8.85], [6.242, 6.45, 7.428], [3.566, 2.779, 10.082], [8.523, 5.543, 8.408], [9.674, 9.089, 11.309], [10.264, 0.127, 6.229], [8.151, 1.316, 9.227], [9.067, 5.196, 12.123], [2.175, 8.331, 10.414], [4.471, 7.458, 10.764], [6.163, 9.555, 12.263], [9.132, 2.937, 5.893], [0.816, 5.0, 5.816], [6.099, 10.469, 8.039], [4.423, 0.98, 12.534], [6.217, 2.586, 6.163], [9.75, 4.507, 8.282], [1.665, 6.512, 12.374], [9.269, 3.171, 7.497], [0.504, 5.069, 7.414], [4.152, 6.164, 6.105], [0.719, 6.55, 5.252], [4.248, 9.902, 10.313], [3.755, 4.588, 6.336], [3.433, 4.585, 12.733], [2.544, 9.824, 8.41], [3.454, 4.271, 7.899], [0.433, 8.671, 12.26], [7.463, 6.754, 8.421], [5.951, 1.25, 10.4], [9.112, 2.647, 11.34], [3.888, 0.28, 6.416], [4.923, 3.544, 5.837], [3.62, 8.489, 9.655], [9.679, 10.195, 7.692], [9.166, 10.425, 16.153], [2.676, 2.426, 21.796], [10.45, 2.418, 21.99], [4.08, 7.668, 22.286], [2.708, 0.669, 23.747], [7.96, 0.67, 23.747], [7.87, 2.365, 19.584], [10.023, 8.276, 17.457], [10.444, 5.914, 21.995], [7.954, 4.169, 23.761], [9.178, 4.038, 20.218], [0.858, 4.137, 16.77], [1.753, 0.703, 12.043], [9.579, 6.233, 15.602], [9.327, 4.165, 22.286], [2.704, 4.166, 23.756], [0.269, 0.663, 23.805], [4.81, 7.421, 15.527], [2.667, 5.912, 21.799], [1.867, 6.78, 15.997], [7.917, 5.912, 21.8], [2.977, 6.022, 19.614], [7.927, 2.428, 21.8], [10.451, 9.413, 21.987], [6.154, 1.36, 19.251], [1.969, 7.625, 18.569], [1.418, 2.417, 23.378], [7.957, 7.666, 23.751], [3.938, 7.796, 20.24], [5.515, 7.672, 23.816], [2.406, 0.334, 13.768], [2.624, 9.379, 19.572], [9.124, 2.343, 14.836], [2.377, 9.532, 15.795], [4.08, 4.169, 22.285], [6.669, 2.42, 23.383], [5.196, 9.417, 21.994], [0.972, 1.495, 16.945], [9.099, 0.719, 20.088], [7.602, 9.248, 18.374], [4.037, 9.34, 18.122], [4.035, 4.278, 20.133], [6.699, 6.66, 18.48], [0.265, 7.666, 23.811], [0.541, 6.368, 17.362], [5.52, 0.669, 23.808], [9.332, 7.664, 22.283], [5.513, 4.169, 23.814], [9.358, 9.308, 19.206], [4.086, 0.671, 22.282], [2.705, 7.665, 23.753], [6.664, 5.918, 23.386], [5.201, 2.421, 21.993], [5.689, 4.986, 17.655], [5.193, 5.92, 22.0], [3.345, 7.887, 16.679], [2.674, 9.416, 21.798], [0.614, 10.106, 16.616], [8.099, 5.788, 19.636], [1.26, 5.221, 19.073], [1.417, 9.413, 23.378], [0.859, 10.042, 18.837], [7.926, 9.416, 21.798], [4.301, 2.448, 19.333], [0.263, 4.164, 23.812], [9.337, 0.665, 22.28], [6.667, 9.417, 23.38], [3.906, 0.497, 20.158], [9.181, 7.562, 20.157], [1.413, 5.913, 23.382], [0.418, 0.268, 14.486], [2.406, 2.798, 16.572], [6.991, 5.142, 16.221], [4.016, 6.101, 17.876], [9.007, 4.023, 16.141], [0.894, 4.005, 12.051], [0.404, 3.169, 18.9], [5.79, 9.623, 19.437], [9.183, 5.628, 18.016], [7.899, 7.351, 16.543], [4.959, 3.259, 12.031], [2.853, 1.94, 14.877], [3.006, 8.755, 13.021], [6.714, 4.121, 19.207], [4.477, 3.259, 17.429], [9.877, 6.666, 13.396], [2.257, 1.003, 10.03], [8.232, 0.112, 13.712], [7.104, 8.229, 14.352], [2.463, 2.378, 18.665], [5.015, 7.516, 13.437]]}, "structure_after_r2SCAN": {"cell_angstrom": [10.5, 10.5, 29.0], "elements": "O Si O O Si O O O O O O O Si Si O O Si Si O O Si O O O O O O Si Si O Si Si O Si Si Si O Si O O O Si Si O O O O O Si Si O O Si Si O O O O O O Si O O O O Si O O O O Si O O O O Hf O O Hf O O O O O O O Hf O O O O O O Hf O O O O Hf O O O Hf Hf O O Hf Hf O O O O O O O O Hf O Hf O Hf Hf O Hf O Hf O Hf O Hf Hf O Hf O O Hf O Hf Hf O O Hf O Hf O O Dy O Dy Dy O Dy Ca O O O O Ca Dy O O O Dy", "tags": "1110101000100111000001001001111110110001010111110001001000010100101100101222221122111122212121221122121111222111111212221222212121112121222112111111111111111111111", "positions_angstrom": [[2.523, 5.266, 10.227], [1.796, 8.117, 11.902], [0.278, 1.51, 9.48], [10.174, 3.996, 5.184], [8.58, 0.89, 14.39], [6.128, 1.006, 5.662], [5.964, 5.972, 12.163], [4.032, 7.667, 8.286], [0.287, 7.834, 7.5], [8.171, 8.088, 7.85], [8.01, 2.812, 17.418], [9.475, 1.37, 5.576], [5.433, 10.312, 6.556], [3.625, 4.335, 9.486], [9.734, 8.453, 9.852], [9.234, 0.102, 11.218], [9.619, 8.668, 8.25], [2.504, 10.096, 6.818], [2.319, 4.42, 5.563], [2.261, 8.677, 6.016], [0.765, 8.012, 5.956], [6.856, 6.979, 9.888], [1.303, 0.606, 6.445], [10.314, 9.224, 5.345], [8.343, 8.379, 12.264], [5.412, 8.695, 6.239], [7.575, 3.194, 5.486], [2.212, 5.072, 11.824], [5.064, 0.192, 11.291], [5.1, 4.942, 9.913], [7.066, 9.163, 12.954], [9.405, 1.423, 10.265], [10.252, 4.334, 9.787], [4.936, 7.294, 6.981], [5.592, 6.332, 10.655], [9.99, 4.047, 11.381], [6.409, 2.52, 7.788], [6.594, 1.3, 8.85], [6.242, 6.45, 7.428], [3.524, 2.875, 10.146], [8.523, 5.543, 8.408], [9.502, 9.058, 11.323], [10.264, 0.127, 6.229], [8.137, 1.333, 9.252], [9.21, 5.125, 12.221], [2.062, 8.3, 10.335], [4.366, 7.44, 10.739], [5.929, 9.417, 11.833], [9.132, 2.937, 5.893], [0.816, 5.0, 5.816], [6.099, 10.469, 8.039], [4.358, 1.076, 12.392], [6.217, 2.586, 6.163], [9.75, 4.507, 8.282], [1.61, 6.547, 12.301], [9.269, 3.171, 7.497], [0.504, 5.069, 7.414], [4.152, 6.164, 6.105], [0.719, 6.55, 5.252], [4.067, 9.951, 10.228], [3.755, 4.588, 6.336], [3.539, 4.923, 12.737], [2.544, 9.824, 8.41], [3.454, 4.271, 7.899], [0.29, 8.65, 12.259], [7.463, 6.754, 8.421], [5.859, 1.286, 10.317], [9.225, 2.611, 11.363], [3.888, 0.28, 6.416], [4.923, 3.544, 5.837], [3.509, 8.523, 9.59], [9.679, 10.195, 7.692], [8.383, 10.629, 15.833], [1.588, 2.505, 21.285], [9.363, 2.497, 21.48], [2.992, 7.747, 21.775], [1.621, 0.748, 23.236], [6.872, 0.749, 23.236], [6.913, 2.48, 19.001], [9.115, 8.39, 17.029], [9.356, 5.994, 21.484], [6.866, 4.248, 23.251], [8.14, 4.103, 19.701], [-0.056, 4.242, 16.316], [1.523, 0.537, 11.831], [8.773, 6.362, 15.255], [8.239, 4.244, 21.776], [1.616, 4.246, 23.246], [-0.818, 0.742, 23.295], [4.183, 6.98, 15.501], [1.58, 5.991, 21.288], [0.995, 6.772, 15.461], [6.83, 5.991, 21.29], [1.94, 6.059, 19.162], [6.839, 2.507, 21.29], [9.363, 9.492, 21.476], [5.214, 1.42, 18.675], [1.045, 7.713, 17.999], [0.33, 2.496, 22.868], [6.869, 7.745, 23.241], [2.89, 7.839, 19.751], [4.428, 7.751, 23.305], [1.678, 0.222, 13.679], [1.731, 9.469, 19.081], [8.3, 2.448, 14.339], [1.497, 9.482, 15.464], [2.992, 4.248, 21.775], [5.581, 2.5, 22.872], [4.109, 9.496, 21.483], [0.123, 1.62, 16.571], [8.075, 0.809, 19.568], [6.665, 9.299, 17.856], [3.193, 9.322, 17.649], [3.029, 4.37, 19.678], [5.688, 6.739, 17.974], [-0.822, 7.745, 23.3], [-0.395, 6.456, 16.904], [4.432, 0.748, 23.298], [8.244, 7.743, 21.772], [4.425, 4.248, 23.304], [8.395, 9.39, 18.735], [2.998, 0.75, 21.771], [1.617, 7.744, 23.243], [5.576, 5.997, 22.875], [4.114, 2.5, 21.482], [4.725, 5.232, 16.942], [4.106, 5.999, 21.489], [2.498, 7.804, 16.281], [1.587, 9.495, 21.287], [-0.232, 10.212, 16.292], [7.061, 5.837, 19.127], [0.204, 5.318, 18.646], [0.329, 9.492, 22.868], [-0.064, 10.131, 18.449], [6.839, 9.495, 21.288], [3.478, 2.632, 18.776], [-0.825, 4.243, 23.302], [8.249, 0.744, 21.77], [5.579, 9.496, 22.87], [2.936, 0.609, 19.621], [8.12, 7.643, 19.66], [0.325, 5.992, 22.872], [-0.328, 0.372, 14.153], [1.557, 2.936, 16.135], [6.178, 5.206, 15.636], [2.904, 6.034, 17.434], [8.153, 4.161, 15.577], [1.044, 3.955, 12.008], [-0.528, 3.224, 18.38], [4.885, 9.746, 18.968], [8.216, 5.772, 17.569], [7.044, 7.456, 16.147], [4.911, 3.223, 12.021], [2.166, 1.898, 14.603], [2.802, 8.768, 13.007], [5.666, 4.186, 18.575], [3.59, 3.414, 16.874], [9.983, 6.679, 13.469], [2.259, 1.068, 9.954], [7.541, 0.124, 13.403], [6.392, 8.239, 14.109], [1.608, 2.584, 18.186], [4.502, 7.093, 13.33]]}, "notes_on_the_results": {"known_limit": "Where our DFT code holds a lanthanide's 4f shell in the core, it uses pslibrary's PAW files with an added f projector. That projector was set by agreement with VASP, so a repeat in VASP isn't wholly independent. "}, "run_times": ["melt and quench of 2 cells with the learned potential PET-MAD, 64 runs (163 atoms): 2,611 to 8,496 s each on 4 vCPUs (AMD EPYC, Intel Xeon).", "r²SCAN relaxation in our DFT code, 128 runs (163 atoms): 133 to 1,072 s each on 16 vCPUs (AMD EPYC, Intel Xeon).", "HSE06 single point in our DFT code, 4 runs (163 atoms): 507 to 1,267 s each on 16 vCPUs (AMD EPYC, Intel Xeon)."]}